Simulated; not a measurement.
{"formula": "YMgGa", "space_group": "P-62m", "property": "pair of antisites", "of": {"defect": "Ga and Mg on each other's sites", "charge": 0}, "method": {"name": "r²SCAN supercell, relaxed in a fixed cell", "program": "dft", "known_error": "It wasn't checked against measurement; in our tests larger cells changed it by up to 0.52 eV, and may change it by more where the two atoms aren't neighbours or leave their sites."}, "notes": ["Two nearby atoms of unlike elements, from among Ga, Mg and Y, were exchanged in a supercell of 54 atoms that repeats every 11.5 Å, and all atoms were relaxed in the fixed cell.", "An element's sites are numbered in the order in which the structure lists them."], "structure": {"cell": {"a": 7.269, "c": 4.425}, "sites": [["Y", "3f", 0.426, 0, 0], ["Mg", "3g", 0.757, 0, 0.5], ["Ga", "1a", 0, 0, 0], ["Ga", "2d", "1/3", "2/3", 0.5]], "relaxed_in": "r²SCAN", "starting_structure": "a measured one from the Crystallography Open Database"}, "values": {"energy_to_exchange_two_nearby_atoms_eV": 1.18}, "ground_state": {"method": "r²SCAN", "program": "dft", "energy_above_hull_meV_per_atom": 0, "magnetic_order": "none"}, "notes_on_the_results": {"notes": ["The cheapest pair that stays exchanged is Ga1–Mg (2.83 Å), whose exchange takes 1.18 eV.", "The mean distance to the atoms that were nearest to each site goes from 2.92 to 2.97 Å with Mg on Ga1's site (3 Y, 5 Mg and 1 Ga, which end at 2.80 to 3.21 Å) and from 2.90 to 2.90 Å with Ga on Mg's site (3 Mg and 3 Ga, which end at 2.75 to 3.13 Å).", "A learned potential (PET-OMat) gave DFT its first guesses, and found no other low minimum by pushing the atoms around this pair, leaving aside any in which it goes back. Also relaxed: Ga2–Mg (2.81 Å), 0.51 eV higher; Mg–Y (3.27 Å), 0.81 eV higher; Mg–Y (3.48 Å), 0.84 eV higher; Ga2–Y (3.10 Å), 3.42 eV higher; Ga2–Y (5.67 Å), 4.03 eV higher; Ga2–Y (6.32 Å), 5.23 eV higher; Ga1–Y (4.17 Å), 5.45 eV higher. Part of that comparison is only on the relaxation's coarser k-points. Ga1–Y (3.10 Å) doesn't count, since on relaxing one of the two atoms goes back to its own site."]}, "run_times": {"this_property": ["The learned potential PET-OMat, relaxations of a supercell with an antisite pair, 2 runs (54 atoms): 38 s (6 defect positions) and 51 s (3 defect positions) on 16 vCPUs (AMD EPYC).", "r²SCAN relaxation in a fixed cell, 11 runs (54 atoms, 16 k-points): from 29 s (4 steps) to 2.5 min (15 steps) on 16 vCPUs (AMD EPYC), summing to 13 min.", "r²SCAN single point, 2 runs (9 atoms): 9 s (96 k-points) and 27 s (750 k-points) on 4 vCPUs (AMD EPYC).", "r²SCAN single point, 2 runs (54 atoms, 5×5×5 k-mesh): 2.3 to 4.2 min each on 16 vCPUs (AMD EPYC).", "Together these used 5.5 vCPU-hours.", "Its runs, timed or not, include those on the perfect crystal."]}}